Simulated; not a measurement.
{"formula": "NiC2O4", "space_group": "P2_1/c", "property": "surface energy and band edges", "of": {"face": "(0 1 0)", "termination": "2 O, with C at 0.46 Å beneath it as cut"}, "method": {"name": "r²SCAN+U (U = 2.4 eV on Ni) on a slab, with HSE06 for the band edges that are marked so", "program": "dft", "known_error": "Magnets with a gap are untested, and on ten faces of other crystals ionisation energies were on average 0.8 eV too low in r²SCAN and 0.4 eV off in HSE06, and up to 1.7 and 1.1 too low. No slab in those tests had a U."}, "notes": ["The slab was started in the crystal's magnetic order, and no other was tried at the face.", "The band edges are the crystal's own, and leave out the face's states in the gap.", "The moments are sizes, for each element's outermost atoms, however deep those lie. Each is within a sphere whose radius is about 0.4 of its atom's shortest bond, so a change in that bond at the face changes the value by that alone.", "The cut breaks 7.2 Ni–O (2.21 Å) bonds per nm², for the two new faces together.", "With a U, the d or f electrons at a face may have several states, and no other was sought.", "The slab is bare and stoichiometric. A learned potential (PET-OMat) chose its cut and starting positions, from which r²SCAN+U relaxed it, with its middle held. A reconstruction may have been missed.", "The remaining notes are on the crystal's structure and ground state.", "In our tests on oxides of divalent Mn or Ni, the gap in r²SCAN with a U was mostly too narrow, by up to 1.8 eV.", "r²SCAN+U can choose the wrong magnetic order, or give one to a crystal that really has none."], "structure": {"cell": {"a": 5.306, "b": 4.984, "c": 6.007, "beta": 119.98}, "sites": [["Ni", "2a", 0, 0, 0], ["C", "4e", 0.4547, 0.122, 0.91], ["O", "4e", 0.197, 0.2074, 0.8194], ["O", "4e", 0.3572, 0.7195, 0.6331]], "relaxed_in": "r²SCAN+U (U = 2.4 eV on Ni)", "starting_structure": "a calculated one from the Materials Project", "slab": {"atoms": 140, "thickness_A": 24.9, "surface_cell": {"a": 6.01, "b": 9.22, "gamma": 94.4}}}, "values": {"surface_energy_J_per_m2": 0.38, "ionisation_energy_eV": 8.46, "electron_affinity_eV": 4.65, "ionisation_energy_hse06_eV": 9.29, "electron_affinity_hse06_eV": 4.24, "gap_at_face_eV": 3.45, "filled_surface_states_above_valence_top_eV": 0.37, "tensile_surface_stress_averaged_over_directions_N_per_m": 0.7, "outer_atoms_move_out_from_slab_middle_A": {"O": 0.05}, "moment_within_spheres_of_topmost_atoms_μB": {"Ni": 1.69}, "their_moment_within_spheres_in_the_crystal_μB": {"Ni": 1.7}}, "ground_state": {"method": "r²SCAN+U", "program": "dft", "energy_above_hull_meV_per_atom": 88, "magnetic_order": "antiferromagnetic"}, "run_times": {"this_property": ["The learned potential PET-OMat, first guess at the structure, which DFT may not use (28 atoms): 18 s on 4 vCPUs (AMD EPYC).", "The learned potential PET-OMat, screening and relaxations of candidate slabs, 4 runs: from 2.1 min (at most 96 atoms, 1 face) to 16 min (at most 200 atoms, 8 faces) on 16 vCPUs, summing to 26 min.", "r²SCAN+U relaxation in a fixed cell (56 atoms, 8 k-points, spin-polarised, cell with vacuum, 5 steps): 2.4 min on 16 vCPUs (Intel Xeon).", "r²SCAN+U single point, 3 runs (spin-polarised): from 18 s (28 atoms, 50 k-points) to 1.9 min (56 atoms, 10 k-points, cell with vacuum) on 16 vCPUs (Intel Xeon), summing to 2.5 min.", "r²SCAN+U single point (28 atoms, 60 k-points, spin-polarised): 41 s on 4 vCPUs (Intel Xeon Platinum 8175M).", "r²SCAN+U relaxation in a fixed cell, 5 runs (spin-polarised, cell with vacuum): from 64 s (84 atoms, 6 k-points, 5 steps) to 2.3 min (140 atoms, 6 k-points, 4 steps) on 16 vCPUs (AMD EPYC), summing to 8.1 min.", "r²SCAN+U single point, 8 runs (spin-polarised, cell with vacuum): from 25 s (56 atoms, 6 k-points) to 2.4 min (140 atoms, 12 k-points) on 16 vCPUs (AMD EPYC), summing to 8.7 min.", "r²SCAN+U single point with band energies, 4 runs (spin-polarised): from 8 s (28 atoms, 32 k-points, bands at 1 k-point) to 5.2 min (140 atoms, 12 k-points, bands at 17 k-points, cell with vacuum) on 16 vCPUs (AMD EPYC), summing to 11 min.", "r²SCAN+U single point with band energies (28 atoms, 18 k-points, bands at 1 k-point, spin-polarised): 16 s on 4 vCPUs (AMD EPYC).", "HSE06 single point with band energies (28 atoms, 18 k-points, bands at 2 k-points, spin-polarised): 98 s on 16 vCPUs (Intel Xeon).", "HSE06 single point, 3 runs (spin-polarised, cell with vacuum): from 3.2 min (56 atoms, 6 k-points) to 3.4 min (84 atoms, 4 k-points) on 16 vCPUs (AMD EPYC), summing to 10 min.", "Together these used 19 vCPU-hours.", "These runs were for 3 cuts of its faces together."]}}